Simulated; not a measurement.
{"formula": "GeO2", "space_group": "P6_222", "property": "effective masses", "method": {"name": "r²SCAN without spin–orbit coupling or phonons, as the bare bands' conductivity masses, averaged over each edge's carriers at 300 K", "program": "The DFT code and BoltzTraP2 26.3.1", "known_error": "We have no test on bands as narrow as its holes', whose masses depend strongly on the functional, and whose real carriers often hop as small polarons, while in our tests the electrons' masses of 12 semiconductors were 8% off HSE06's."}, "notes": ["A carrier's mass is the harmonic mean over directions.", "The distance to the next band is the least at one k-point, among the states within 0.1 eV of the edge.", "The remaining notes are on the crystal's structure and ground state.", "The gap in r²SCAN is typically 20 to 30% too narrow, by our tests."], "structure": {"cell": {"a": 5.369, "c": 5.888}, "sites": [["Ge", "3c", 0.5, 0, 0], ["O", "6j", 0.1994, 0.3988, 0.5]], "relaxed_in": "r²SCAN", "starting_structure": "a calculated one from the Alexandria database"}, "values": {"electron_mass_mₑ": 0.41, "electron_masses_by_direction_mₑ": {"in the ab plane": 0.42, "along c": 0.38}, "electron_density_of_states_mass_mₑ": 0.4, "effective_density_of_conduction_states_at_300_K_per_cm3": 6.3e+18, "conduction_bottom_at": "Γ", "distance_to_the_next_conduction_band_eV": 4.13, "hole_mass_mₑ": 6.5, "hole_masses_by_direction_mₑ": {"in the ab plane": 10, "along c": 3.7}, "hole_density_of_states_mass_mₑ": 14, "effective_density_of_valence_states_at_300_K_per_cm3": 1.3e+21, "valence_top_at": "M", "distance_to_the_next_valence_band_eV": 0.0}, "ground_state": {"method": "r²SCAN", "program": "dft", "energy_above_hull_meV_per_atom": 134, "magnetic_order": "none"}, "notes_on_the_results": {"notes": ["The remaining notes are on the crystal's structure and ground state.", "The crystal lies 134 meV per atom above another structure of this formula, one from the Materials Project in space group P4_2/mnm."]}, "run_times": {"this_property": ["r²SCAN single point with band energies, 2 runs (9 atoms, 100 k-points): 15 s (bands at 40 k-points) and 16 s (bands at 49 k-points) on 4 vCPUs (Intel Xeon).", "r²SCAN single point with band energies, 3 runs (9 atoms, 100 k-points): from 7 s (bands at 194 k-points) to 13 s (bands at 320 k-points) on 16 vCPUs (Intel Xeon), summing to 31 s.", "BoltzTraP2, band interpolation and Boltzmann transport (9 atoms, 5 bands, 243 irreducible k-points): 5 s on 4 vCPUs (AMD EPYC).", "Together these used 11 vCPU-minutes."]}}